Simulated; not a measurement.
{"formula": "La6Sb2AsTe3", "space_group": "C2/m", "property": "Bader charges", "method": {"name": "r²SCAN+rVV10, with Bader's analysis of the density", "program": "our DFT code", "known_error": "In our tests on over 100 crystals, our DFT code's and VASP's mean charges of an element differed by 0.01 e in the median, and by about 0.3 e at most, in perchlorates, where our DFT code's match a calculation with all the electrons."}, "notes": ["A Bader charge is not an oxidation state: in a salt it's usually smaller, and in an alloy it also counts how the atoms share the space.", "Our own script averages the atoms' charges, and gives any maximum of the density on a bond between two like atoms of a non-metal or metalloid to those atoms.", "Electrons between the atoms, as in an electride, count as an atom's unless the density has a maximum there.", "The values leave out spin–orbit coupling."], "structure": {"cell": {"a": 19.877, "b": 4.542, "c": 9.137, "beta": 103.63}, "sites": [["La", "4i", 0.158, 0, 0.0833], ["La", "4i", 0.1679, 0, 0.5788], ["La", "4i", 0.4995, 0, 0.7702], ["Sb", "4i", 0.334, 0, 0.6674], ["As", "2a", 0, 0, 0], ["Te", "2c", 0, 0, 0.5], ["Te", "4i", 0.3308, 0, 0.1655]], "relaxed_in": "r²SCAN+rVV10", "starting_structure": "a calculated one from the Alexandria database"}, "values": {"mean_charges_e": {"La": 1.56, "Sb": -1.7, "As": -1.84, "Te": -1.38}, "mean_basin_volumes_Å3": {"La": 24.4, "Sb": 43.3, "As": 37.1, "Te": 43.6}}, "ground_state": {"method": "r²SCAN+rVV10", "program": "our DFT code", "energy_above_hull_meV_per_atom": 7, "magnetic_order": "none"}, "run_times": {"this_property": ["Our DFT code, r²SCAN+rVV10 single point with Bader charges (12 atoms, 240 k-points): 29 s on 16 vCPUs (AMD EPYC)."]}}